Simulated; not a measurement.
{"formula": "BaCa2Au", "space_group": "Immm", "property": "orbital make-up of the electronic states", "method": {"name": "r²SCAN, with Löwdin's projections of the states", "program": "our DFT code", "known_error": "In our tests on 61 crystals, our DFT code and VASP agreed within 0.05 eV on a centre and 1 point on a share nine times in ten, but another choice of orbitals often changes a share by 10 to 60% of itself, and typically moves a centre by 0.1 eV, or by 0.3 for an early metal's d and 0.7 for a metal's p."}, "notes": ["Our DFT code projects the states on free atoms' orbitals, made orthogonal by Löwdin's method, and our own script averages over energy, so counts and shares are approximate.", "A shell's centre is the mean energy of the middle 80% of its filled states, over all its element's atoms, and its marks are the means around their 10% and 90% points. Its count includes its share of the bonds, so a formally empty shell has one too.", "Energies are from the Fermi level, and states are counted down to −12 eV, or −17 for Ba 5p. A shell may have gaps between its marks, so its centre is a mean and needn't be a level. Weight in a distant band can pull a mark far out, and the centre too.", "Densities of states are of both spins, and are converged to about 5%, except beside narrow peaks and in dips. Those at the Fermi level are averaged over about 0.1 eV, so beside a steep edge they take in its tail.", "The rest of the states lies in shells that aren't named, such as most elements' outer s, or in no orbital, as between the atoms. Most metals' empty p shells aren't projected on, so their neighbours' counts and shares take in part of that weight.", "The empty d shells of Ba and Ca are projected on for the shares, and not for the counts.", "The d shells of Ba and Ca are wide enough to take in part of the neighbours' states, so their weight at the Fermi level can be too high.", "These states are calculated without spin–orbit coupling, which would split Au 5d and Ba 5p."], "structure": {"cell": {"a": 3.833, "b": 6.053, "c": 12.821}, "sites": [["Ba", "2a", 0, 0, 0], ["Ca", "4j", 0.5, 0, 0.3169], ["Au", "2c", 0.5, 0.5, 0]], "relaxed_in": "r²SCAN", "starting_structure": "a calculated one from the Alexandria database"}, "values": {"filled_shells": {"Ba 5p": {"electrons_per_atom": 6.0, "centre_eV": -14.4, "lower_mark_eV": -14.7, "upper_mark_eV": -14.2}, "Au 5d": {"electrons_per_atom": 9.9, "centre_eV": -4.64, "lower_mark_eV": -4.9, "upper_mark_eV": -4.4}}, "states_at_the_fermi_level_per_eV_per_atom": 0.82, "mean_states_per_eV_per_atom_in_ranges_from_the_fermi_level": {"−1.5 to 0 eV": 0.61, "−0.3 to 0 eV": 0.84, "0 to 0.3 eV": 0.94, "0 to 1.5 eV": 1.09}, "shares_at_the_fermi_level_percent": {"Ca 3d": 37, "Ba 5d": 32, "Au 5d": 1, "the rest": 29}, "states_at_the_fermi_level_per_eV_per_atom_of_its_element": {"Ba 5d": 1.06, "Ca 3d": 0.61, "Au 5d": 0.047}}, "ground_state": {"method": "r²SCAN", "program": "our DFT code", "energy_above_hull_meV_per_atom": 83, "magnetic_order": "none"}, "notes_on_the_results": {"notes": ["Within 1.5 eV of the Fermi level the density of states, per eV and atom and averaged over about 0.1 eV, is highest (1.33) at +1.15 eV. Within 1.5 eV of the Fermi level it is lowest (0.34) at −1.05 eV.", "The remaining notes are on the crystal's structure and ground state.", "Another structure of this formula, one from Alexandria in space group Cmcm, lies 39 meV per atom below the crystal."]}, "run_times": {"this_property": ["Our DFT code, r²SCAN single point with density of states, 2 runs (4 atoms, 10×10×10 k-mesh, 18×18×18 k-mesh for the density of states): 25 to 35 s each on 16 vCPUs (Intel Xeon).", "Of these, the runs added for the analysis of the shells (methods run: r²SCAN) used 9.3 vCPU-minutes.", "Of these, the runs added for the analysis of the Fermi level (methods run: r²SCAN) used 6.7 vCPU-minutes.", "A calculation may also rest on runs that weren't added for it."]}}